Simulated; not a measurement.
{"formula": "CsLiTeI6", "space_group": "P312", "property": "Bader charges", "method": {"name": "r²SCAN+rVV10, with Bader's analysis of the density", "program": "our DFT code", "known_error": "In our tests on over 100 crystals, our DFT code's and VASP's mean charges of an element differed by 0.01 e in the median, and by about 0.3 e at most, in perchlorates, where our DFT code's match a calculation with all the electrons."}, "notes": ["A Bader charge is not an oxidation state: in a salt it's usually smaller, and in an alloy it also counts how the atoms share the space.", "Our own script averages the atoms' charges, and gives any maximum of the density on a bond between two like atoms of a non-metal or metalloid to those atoms.", "The values leave out spin–orbit coupling.", "The remaining notes are on the crystal's structure and ground state.", "The gap of a halide in r²SCAN+rVV10 is typically 25 to 35% too narrow, by our tests.", "With spin–orbit coupling a gap in r²SCAN+rVV10 is usually too narrow, so it needn't be nearer the real one than the gap without."], "values": {"mean_charges_e": {"Cs": 0.84, "Li": 0.9, "Te": 0.95, "I": -0.45}, "mean_basin_volumes_Å3": {"Cs": 40.7, "Li": 4.0, "Te": 23.2, "I": 51.7}}, "structure": {"cell": {"a": 7.519, "c": 8.654}, "sites": [["Cs", "1a", 0, 0, 0], ["Li", "1d", "1/3", "2/3", 0.5], ["Te", "1f", "2/3", "1/3", 0.5], ["I", "6l", 0.3605, -0.0016, 0.6967]], "relaxed_in": "r²SCAN+rVV10", "starting_structure": "a calculated one from the Alexandria database"}, "ground_state": {"method": "r²SCAN+rVV10", "program": "our DFT code", "energy_above_hull_meV_per_atom": 88, "magnetic_order": "none"}, "notes_on_the_results": {"notes": ["The basins leave out 11% of the cell, where the density is under 0.001 electrons per bohr³."]}, "run_times": {"this_property": ["Our DFT code, r²SCAN+rVV10 single point with Bader charges (9 atoms, 5×5×5 k-mesh): 17 s on 4 vCPUs (AMD EPYC)."]}}